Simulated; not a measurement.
{"formula": "K2TeF7", "space_group": "C2/c", "property": "band gap", "method": {"name": "HSE06, without phonons or spin–orbit coupling, but for the values that name the coupling", "program": "dft", "known_error": "We have no test on such magnets, and in our tests on 44 magnetic insulators of 3d metals HSE06 missed the measured gap by 0.7 eV on average."}, "notes": ["HSE06's band edges were sought on its k-mesh, at points where the ground state's bands lie at or near their edges, and where its own levels pointed to a narrower gap. So a place that symmetry doesn't fix is usually taken from those bands, and is only rough.", "That is with the moments along c, and is only an estimate, since a magnet's band edges may be other states in the two methods.", "Coordinates of k are in the reciprocal axes of the conventional cell.", "The remaining notes are on the crystal's structure and ground state.", "r²SCAN can choose the wrong magnetic order, or give one to a crystal that really has none."], "caution": "The crystal's structure or ground state is in some doubt; see the notes after the results.", "values": {"band_gap_eV": 1.6, "gap_type": "indirect", "valence_top_at": "near k = (0.89, 0.47, −0.5)", "conduction_bottom_at": "Γ", "least_direct_gap_eV": 1.7, "least_direct_gap_at": "zone-boundary point k = (1, 0, −0.5)", "band_gap_with_spin_orbit_eV": 1.6, "sizes_of_the_largest_moments_within_atomic_spheres_μB": {"Te": 0.16, "F": 0.13}}, "structure": {"cell": {"a": 13.642, "b": 6.798, "c": 9.143, "beta": 129.04}, "sites": [["K", "8f", 0.1825, 0.0553, 0.2716], ["Te", "4e", 0, 0.59, 0.25], ["F", "4e", 0, 0.8856, 0.25], ["F", "8f", 0.0837, 0.3496, 0.0186], ["F", "8f", 0.1157, 0.345, 0.3888], ["F", "8f", 0.1588, 0.3399, 0.7924]], "relaxed_in": "r²SCAN", "starting_structure": "a calculated one from the Alexandria database"}, "ground_state": {"method": "r²SCAN", "program": "dft", "energy_above_hull_meV_per_atom": 69, "band_gap_eV": 0.66, "band_gap_with_spin_orbit_eV": 0.66, "magnetic_order": "antiferromagnetic"}, "notes_on_the_results": {"notes": ["Spin–orbit coupling doesn't change the gap in r²SCAN on this structure, and so is taken not to change HSE06's.", "The remaining notes are on the crystal's structure and ground state.", "By the formula's charges, its Te has a partly filled s shell, so in the real crystal those ions may split into two valences, and have no moments. In our tests the lowest forms of BaBiO₃, SrBiO₃ and BiO₂ had two Bi sites and no moments."]}, "run_times": {"this_property": ["HSE06 single point with band energies (20 atoms, 3×3×3 k-mesh, bands at 6 k-points, spin-polarised): 1.8 min on 16 vCPUs (Intel Xeon)."]}}